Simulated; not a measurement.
{"formula": "Ca2MnNi4Ge3", "space_group": "P-4m2", "property": "altermagnetism and spin splitting", "method": {"name": "r²SCAN", "program": "dft", "known_error": "Its classing of a given order agreed with a second analysis for all 137 antiferromagnets in our tests, so it is as sure as the calculated order and structure."}, "notes": ["In the calculated order, spins are opposed in all of the Mn–Mn pairs at 4.06 Å and in none at 5.73 Å. The real crystal's pattern can be another.", "The remaining notes are on the crystal's structure and ground state.", "r²SCAN can give a metal moments that are too large, or that the real one lacks, and can choose the wrong order."], "values": {"is_altermagnet": false, "largest_spin_moment_within_a_sphere_μB": 3.66}, "structure": {"cell": {"a": 4.055, "c": 9.802}, "sites": [["Ca", "2g", 0, 0.5, 0.2554], ["Mn", "1a", 0, 0, 0], ["Ni", "1c", 0.5, 0.5, 0.5], ["Ni", "1d", 0, 0, 0.5], ["Ni", "2g", 0, 0.5, 0.8665], ["Ge", "1b", 0.5, 0.5, 0], ["Ge", "2g", 0, 0.5, 0.6256]], "relaxed_in": "r²SCAN", "starting_structure": "a calculated one from the Alexandria database"}, "ground_state": {"method": "r²SCAN", "program": "dft", "energy_above_hull_meV_per_atom": 40, "magnetic_order": "antiferromagnetic"}, "notes_on_the_results": {"notes": ["It isn't an altermagnet, since a translation takes one spin's atoms to the other's, which makes the two spins' bands the same at every k-point. None of the orders that were searched is one."]}}